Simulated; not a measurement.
{"molecule": "CuCl(N2)", "what": "How chloro(dinitrogen)copper ionises, takes up an electron and breaks into ions, in the gas", "formula": "ClCuN2", "ligands": {"N2": "dinitrogen"}, "about": "Each species is calculated as one molecule in vacuum, in its lowest form found. Molecules are chosen to fill series, and some have never been made.", "series": ["The ions of MCl(N2), in the gas", "The ions of Cu(N2)X, in the gas", "The ions of CuClL (L neutral), in the gas", "Ions by the loss of Cl from MCl(N2), in the gas", "Ions by the loss of X from Cu(N2)X, in the gas", "Ions by the loss of Cl from CuClL (L neutral), in the gas", "Ions by the loss of N2 from MCl(N2), in the gas", "Ions by the loss of N2 from Cu(N2)X, in the gas", "Ions by the loss of L from CuClL (L neutral), in the gas"], "method": {"program": "PySCF 2.15.1, with density fitting. Our own code converges most of its orbitals, by direct minimisation, moves the atoms, and does some of its sums in a faster order.", "structures": "Relaxed in ωB97X-D3(BJ) and def2-TZVP (def2-SVP on C and H past 12 atoms), with core potentials beyond Kr, and with diffuse s and p functions for an anion. Differences of its forces gave the harmonic vibrations. Hirshfeld's charges and spins rest on spherical, spin-restricted Hartree–Fock atoms in their ground configurations, with fractional fillings.", "search": "A neutral's shapes, conformers and spins were searched with the learned potential OrbMol-v2, and then with DFT. Each ion was relaxed in its likely spins, first in def2-SVP, from the neutral's structure, from forms that the potential proposed and, with up to 8 atoms, from stretched and bent ones. It's the lowest form that any start reached, even if its bonds changed. Other isomers weren't searched for, and may lie lower.", "energies": "Differences of single points on those structures, with all electrons and scalar relativity (X2C), in x2c-TZVPPall with diffuse s, p and d functions (on H, x2c-TZVPall with a diffuse s). Each electronic state is the lowest found in ωB97X-D3(BJ), and the other methods start from it. Open shells are unrestricted, and so is a singlet where that was found to lower it. The main method is ωB97M-V, whose VV10 term is added after convergence, and B2GP-PLYP is a double hybrid. Each species has the spin that is lowest in ωB97M-V, unless all three other functionals put another lower. PBE0, and r²SCAN more so, tend to spread a hole or an extra electron too widely, which makes such ions too stable. An anion counts only if it holds its electron, in ωB97M-V and at its own structure, since the energy of one that doesn't depends on the basis.", "CCSD(T)": "On BHandHLYP's determinant of the same state, in x2c-QZVPPall with diffuse s to f functions (on H, x2c-TZVPPall with diffuse s and p). The empty orbitals are cut to the natural ones with fillings over about 10⁻⁴, and MP2 adds the rest. The valence is correlated, with the outer core of groups 1 to 12 and the filled d shell of groups 13 and 14. It isn't extrapolated to a complete basis.", "shared_terms": "Every method's value includes the same spin–orbit shift, from two-component X2C with Boettger's screening, in a split-valence basis, with 30% exact and 70% non-collinear Slater exchange, whose spin part is scaled where a transition metal's spin would otherwise change. In tests that scaling itself lowered a state by up to 0.14 eV (2% of an ionisation energy), and which states had it isn't recorded. The shift can also miss much of a degenerate level's lowering, which matters most in small radicals of heavy metals. Adiabatic values and thresholds are for 0 K, with the same unscaled zero-point energies. Vertical ones have none. An affinity is positive where the anion lies below the neutral.", "neutrals_whose_search_was_refined_in_PBE0-D3(BJ)_in_dft": ["CuCl(N2)", "CuCl", "N2"]}, "checks_against_measurements": ["On 24 measured vertical ionisation energies of transition metals' compounds (d⁰ and d¹⁰ halides and oxides, metallocenes and two carbonyls), ωB97M-V is off by a mean of 0.22 eV (2.3%), which passes the limit of 5% that was set beforehand, as do its trends. It had no case like this one, so this counts as unchecked.", "On 23 measured adiabatic ionisation energies of transition metals' compounds (small oxides, carbonyls, Cp compounds and three monofluorides), ωB97M-V is off by a mean of 0.22 eV (2.9%), which passes the limit of 5% that was set beforehand, as do its trends. It had no case like this one, so this counts as unchecked.", "On 36 measured adiabatic electron affinities of transition metals' compounds (mostly oxides and carbonyls, with only two halides), ωB97M-V is off by a mean of 0.20 eV (9.8%), which passes the limit of 12% that was set beforehand, as do its trends. It had no case like this one, so this counts as unchecked.", "On 14 measured vertical detachment energies (two thirds of them of metal halides' closed-shell anions), ωB97M-V is off by a mean of 0.13 eV (2.7%), but that is too few to judge. It gave no value for 1 more. Its mean signed error is -2.0%, and its largest is 0.22 eV. Its differences between related molecules are 17% off, and 5 of the 5 that are clearly not zero have the right sign. The other methods' mean errors are PBE0-D3(BJ) 11.1% on 14, r²SCAN-D4 15.0% on 14, B2GP-PLYP-D3(BJ) 5.4% on 14, CCSD(T) 1.2% on 14.", "On 16 measured thresholds of dissociative ionisation (of halomethanes, three hydrides and three carbonyls), ωB97M-V is off by a mean of 0.25 eV (2.1%), which passes the limit of 3% that was set beforehand, as do its trends. It had no case like this one, so this counts as unchecked.", "Vertical affinities and the other thresholds have no check of their own."], "check_of_the_search": "120 of these molecules, of up to 25 atoms, were drawn at random and calculated again from other starts, with twice the search. Of 63 main-group ones, 59 kept their ionisation energies and adiabatic affinity within 0.05 eV (about 0.5% of an ionisation energy), and in 1 a value changed by over 0.2 eV or only one search found the ion. Of 57 with a transition metal, 54 kept their ionisation energies and adiabatic affinity within 0.05 eV (about 0.5% of an ionisation energy), and in none a value changed by over 0.2 eV or only one search found the ion.", "check_in_a_second_code": "Psi4 1.11 repeated ωB97M-V's single points for 56 small molecules drawn at random, from its own first guess and with no search for the electronic state. Of 99 adiabatic ionisation energies and affinities, 88 agree within 0.02 eV (about 0.2% of an ionisation energy, or 1% of an affinity), and 9 differ by over 0.1 eV. In 8 of those Psi4's total energies are the higher, as they would be if it stopped in a higher state. The median difference is 0.3 meV. ", "doubts": ["Some of these results are doubtful; see the notes after them."], "ionisation": {"vertical_ionisation_energy": {"eV": {"ωB97M-V": 9.89, "PBE0-D3(BJ)": 9.83, "r²SCAN-D4": 9.84, "B2GP-PLYP-D3(BJ)": 9.98, "CCSD(T)": 10.01}, "agreement": "They agree on its sign, and span 0.18 eV (2% of ωB97M-V's).", "of_which_eV": {"spin–orbit": -0.05}}, "adiabatic_ionisation_energy": {"eV": {"ωB97M-V": 9.83, "PBE0-D3(BJ)": 9.8, "r²SCAN-D4": 9.85, "B2GP-PLYP-D3(BJ)": 9.96, "CCSD(T)": 10.05}, "agreement": "They agree on its sign, and span 0.25 eV (3% of ωB97M-V's).", "of_which_eV": {"zero-point": -0.02, "spin–orbit": -0.05}}, "the_ion's_relaxation_from_the_neutral's_structure_in_ωB97M-V_eV": -0.03, "the_orbital_that_is_emptied_in_ωB97M-V": {"percent_on": {"Cl 3p": 71, "Cu 3d": 26}, "rms_radius_Å": 1.5, "without_that_electron_it_is_a": "doublet"}}, "attachment": {"vertical_electron_affinity": {"eV": {"ωB97M-V": 0.1, "PBE0-D3(BJ)": 0.24, "r²SCAN-D4": 0.26, "B2GP-PLYP-D3(BJ)": -0.05, "CCSD(T)": -0.1}, "agreement": "They disagree on its sign, and span 0.36 eV (360% of ωB97M-V's).", "of_which_eV": {"spin–orbit": 0.01}}, "adiabatic_electron_affinity": {"eV": {"ωB97M-V": 0.51, "PBE0-D3(BJ)": 0.63, "r²SCAN-D4": 0.64, "B2GP-PLYP-D3(BJ)": 0.39, "CCSD(T)": 0.34}, "agreement": "They agree on its sign, and span 0.30 eV (59% of ωB97M-V's).", "of_which_eV": {"zero-point": 0.05, "spin–orbit": 0.0}}, "anion's_vertical_detachment_energy": {"eV": {"ωB97M-V": 1.16, "PBE0-D3(BJ)": 1.28, "r²SCAN-D4": 1.25, "B2GP-PLYP-D3(BJ)": 0.97, "CCSD(T)": 0.91}, "agreement": "They agree on its sign, and span 0.37 eV (32% of ωB97M-V's).", "of_which_eV": {"spin–orbit": 0.0}}, "the_ion's_relaxation_from_the_neutral's_structure_in_ωB97M-V_eV": -0.36, "the_extra_electron's_orbital_in_the_relaxed_anion_in_ωB97M-V": {"percent_on": {"N 2p": 84, "Cu 4s": 7, "beyond the free atoms' filled and partly filled shells": 6}, "rms_radius_Å": 1.7, "without_that_electron_it_is_a": "singlet"}}, "breaking": {"a_threshold_is": "The least energy that an electron has to bring, for two parts at rest in their lowest forms. An ion can appear later than that, since no barrier or rate of breaking is calculated, and attachment happens only at the molecule's resonances, which aren't calculated either. A negative threshold means that the step gives out energy. To break a bond into neutrals or an ion pair, an electron usually has to excite the molecule first, which can take several eV more than the energy given. Only the breaks that are listed were calculated, and another, such as one within a ligand or the loss of H2 or HX, may need less.", "breaks": [{"parts": [{"species": "Cu(N2)", "name": "(dinitrogen)copper", "spins": {"Cu(N2)": "doublet", "Cu(N2)⁺": "singlet", "Cu(N2)⁻": "singlet"}, "in_ωB97M-V_eV": {"adiabatic ionisation energy, to Cu(N2)⁺ (rearranged)": 6.69, "adiabatic electron affinity": 1.13}, "notes": ["Cu(N2) has its N2 only loosely held, 3.3 Å from Cu at the nearest, with no true bond.", "Cu(N2)⁺ has 1 new Cu–N contact at a bonding distance (1.96 Å)."]}, {"species": "Cl", "name": "chlorine atom", "spins": {"Cl": "doublet", "Cl⁺": "triplet", "Cl⁻": "singlet"}, "in_ωB97M-V_eV": {"adiabatic ionisation energy": 12.99, "adiabatic electron affinity": 3.59}}], "thresholds": [{"bond dissociation energy at 0 K": "CuCl(N2) → Cu(N2) + Cl", "eV": {"ωB97M-V": 4.75, "PBE0-D3(BJ)": 4.71, "r²SCAN-D4": 5.2, "B2GP-PLYP-D3(BJ)": 4.8, "CCSD(T)": 4.94}, "agreement": "They agree on its sign, and span 0.49 eV (10% of ωB97M-V's).", "of_which_eV": {"zero-point": -0.09, "spin–orbit": -0.04}}, {"dissociative ionisation": "e⁻ + CuCl(N2) → Cu(N2)⁺ (rearranged) + Cl + 2 e⁻", "eV": {"ωB97M-V": 11.43, "PBE0-D3(BJ)": 11.6, "r²SCAN-D4": 12.13, "B2GP-PLYP-D3(BJ)": 11.57, "CCSD(T)": 11.56}, "agreement": "They agree on its sign, and span 0.70 eV (6% of ωB97M-V's).", "of_which_eV": {"zero-point": -0.05, "spin–orbit": -0.04}, "dissociation_energy_of_CuCl(N2)⁺_into_these_in_ωB97M-V_eV": 1.6}, {"dissociative ionisation": "e⁻ + CuCl(N2) → Cu(N2) + Cl⁺ + 2 e⁻", "eV": {"ωB97M-V": 17.73, "PBE0-D3(BJ)": 17.68, "r²SCAN-D4": 18.22, "B2GP-PLYP-D3(BJ)": 17.69, "CCSD(T)": 17.84}, "agreement": "They agree on its sign, and span 0.54 eV (3% of ωB97M-V's).", "of_which_eV": {"zero-point": -0.09, "spin–orbit": -0.01}, "dissociation_energy_of_CuCl(N2)⁺_into_these_in_ωB97M-V_eV": 7.9}, {"dissociative attachment": "e⁻ + CuCl(N2) → Cu(N2)⁻ + Cl", "eV": {"ωB97M-V": 3.62, "PBE0-D3(BJ)": 3.61, "r²SCAN-D4": 3.94, "B2GP-PLYP-D3(BJ)": 3.73, "CCSD(T)": 3.68}, "agreement": "They agree on its sign, and span 0.33 eV (9% of ωB97M-V's).", "of_which_eV": {"zero-point": -0.09, "spin–orbit": -0.04}, "dissociation_energy_of_CuCl(N2)⁻_into_these_in_ωB97M-V_eV": 4.13}, {"dissociative attachment": "e⁻ + CuCl(N2) → Cu(N2) + Cl⁻", "eV": {"ωB97M-V": 1.16, "PBE0-D3(BJ)": 1.19, "r²SCAN-D4": 1.63, "B2GP-PLYP-D3(BJ)": 1.29, "CCSD(T)": 1.41}, "agreement": "They agree on its sign, and span 0.47 eV (41% of ωB97M-V's).", "of_which_eV": {"zero-point": -0.09, "spin–orbit": 0.0}, "dissociation_energy_of_CuCl(N2)⁻_into_these_in_ωB97M-V_eV": 1.67}, {"ion pair": "e⁻ + CuCl(N2) → Cu(N2)⁺ (rearranged) + Cl⁻ + e⁻", "eV": {"ωB97M-V": 7.85, "PBE0-D3(BJ)": 8.08, "r²SCAN-D4": 8.56, "B2GP-PLYP-D3(BJ)": 8.06, "CCSD(T)": 8.04}, "agreement": "They agree on its sign, and span 0.71 eV (9% of ωB97M-V's).", "of_which_eV": {"zero-point": -0.05, "spin–orbit": 0.0}}]}, {"parts": [{"species": "CuCl", "name": "copper monochloride", "spins": {"CuCl": "singlet", "CuCl⁺": "doublet", "CuCl⁻": "doublet"}, "in_ωB97M-V_eV": {"adiabatic ionisation energy": 10.04, "adiabatic electron affinity": 1.28}}, {"species": "N2", "name": "nitrogen", "spins": {"N2": "singlet", "N2⁺": "doublet"}, "in_ωB97M-V_eV": {"adiabatic ionisation energy": 15.95}, "notes": ["No form of N2⁻ was found that holds its electron and lies less than 1 eV above N2, in ωB97X-D3(BJ) and without zero-point energy."]}], "thresholds": [{"bond dissociation energy at 0 K": "CuCl(N2) → CuCl + N2", "eV": {"ωB97M-V": 0.95, "PBE0-D3(BJ)": 1.11, "r²SCAN-D4": 1.45, "B2GP-PLYP-D3(BJ)": 1.17, "CCSD(T)": 1.21}, "agreement": "They agree on its sign, and span 0.50 eV (53% of ωB97M-V's).", "of_which_eV": {"zero-point": -0.07, "spin–orbit": 0.0}}, {"dissociative ionisation": "e⁻ + CuCl(N2) → CuCl⁺ + N2 + 2 e⁻", "eV": {"ωB97M-V": 10.99, "PBE0-D3(BJ)": 11.05, "r²SCAN-D4": 11.28, "B2GP-PLYP-D3(BJ)": 11.29, "CCSD(T)": 11.34}, "agreement": "They agree on its sign, and span 0.35 eV (3% of ωB97M-V's).", "of_which_eV": {"zero-point": -0.07, "spin–orbit": -0.05}, "dissociation_energy_of_CuCl(N2)⁺_into_these_in_ωB97M-V_eV": 1.16}, {"dissociative ionisation": "e⁻ + CuCl(N2) → CuCl + N2⁺ + 2 e⁻", "eV": {"ωB97M-V": 16.9, "PBE0-D3(BJ)": 16.84, "r²SCAN-D4": 17.01, "B2GP-PLYP-D3(BJ)": 16.73, "CCSD(T)": 16.75}, "agreement": "They agree on its sign, and span 0.28 eV (2% of ωB97M-V's).", "of_which_eV": {"zero-point": -0.07, "spin–orbit": 0.0}, "dissociation_energy_of_CuCl(N2)⁺_into_these_in_ωB97M-V_eV": 7.07}, {"dissociative attachment": "e⁻ + CuCl(N2) → CuCl⁻ + N2", "eV": {"ωB97M-V": -0.33, "PBE0-D3(BJ)": -0.29, "r²SCAN-D4": -0.11, "B2GP-PLYP-D3(BJ)": -0.16, "CCSD(T)": -0.12}, "agreement": "They agree on its sign, and span 0.22 eV (67% of ωB97M-V's).", "of_which_eV": {"zero-point": -0.07, "spin–orbit": 0.0}, "dissociation_energy_of_CuCl(N2)⁻_into_these_in_ωB97M-V_eV": 0.18}, {"ion pair": "e⁻ + CuCl(N2) → CuCl⁻ + N2⁺ + e⁻", "eV": {"ωB97M-V": 15.62, "PBE0-D3(BJ)": 15.45, "r²SCAN-D4": 15.45, "B2GP-PLYP-D3(BJ)": 15.41, "CCSD(T)": 15.42}, "agreement": "They agree on its sign, and span 0.21 eV (1% of ωB97M-V's).", "of_which_eV": {"zero-point": -0.08, "spin–orbit": 0.0}}]}], "notes": ["In ωB97M-V the lowest dissociative ionisation here is e⁻ + CuCl(N2) → CuCl⁺ + N2 + 2 e⁻, at 10.99 eV. It's the lowest in the other methods too.", "In ωB97M-V the lowest dissociative attachment here is e⁻ + CuCl(N2) → CuCl⁻ + N2, at -0.33 eV. It's the lowest in the other methods too."]}, "structures": [{"species": "CuCl(N2)", "spin": "singlet", "in_ωB97X-D3(BJ)": {"parts": [{"part": "Cu", "count": 1, "Hirshfeld_charge_e": 0.36}, {"part": "Cl", "count": 1, "distances_Å": {"Cu–Cl": 2.079}, "Hirshfeld_charge_e": -0.44}, {"part": "N2", "count": 1, "distances_Å": {"Cu–N": 1.868}, "Hirshfeld_charge_e": 0.07}], "angles_degrees": {"Cl–Cu–N": [180]}, "zero_point_energy_eV": 0.246, "harmonic_wavenumbers_cm⁻¹": "77 78 286 287 307 448 2479", "atoms_Å": "Cu 0.000 0.000 0.000; Cl -1.645 0.609 1.116; N 1.482 -0.541 -1.000; N 2.349 -0.856 -1.584"}}, {"species": "CuCl(N2)⁺", "spin": "doublet", "⟨S²⟩_in_ωB97M-V": 0.76, "starts_relaxed": {"by the learned potential": 18, "by DFT": 5}, "in_ωB97X-D3(BJ)": {"parts": [{"part": "Cu", "count": 1, "Hirshfeld_charge_e": 0.66, "Hirshfeld_spin": 0.27}, {"part": "Cl", "count": 1, "distances_Å": {"Cu–Cl": 2.076}, "Hirshfeld_charge_e": 0.14, "Hirshfeld_spin": 0.72}, {"part": "N2", "count": 1, "distances_Å": {"Cu–N": 1.978}, "Hirshfeld_charge_e": 0.2, "Hirshfeld_spin": 0.01}], "angles_degrees": {"Cl–Cu–N": [172]}, "zero_point_energy_eV": 0.226, "harmonic_wavenumbers_cm⁻¹": "17 225 229 274 376 2517", "atoms_Å": "Cu 0.000 0.000 0.000; Cl -1.640 0.449 1.192; N 1.536 -0.684 -1.042; N 2.383 -1.063 -1.611"}}, {"species": "CuCl(N2)⁻", "spin": "doublet", "⟨S²⟩_in_ωB97M-V": 0.75, "starts_relaxed": {"by the learned potential": 14, "by DFT": 6}, "in_ωB97X-D3(BJ)": {"parts": [{"part": "Cu", "count": 1, "Hirshfeld_charge_e": 0.18, "Hirshfeld_spin": 0.12}, {"part": "Cl", "count": 1, "distances_Å": {"Cu–Cl": 2.15}, "Hirshfeld_charge_e": -0.55, "Hirshfeld_spin": 0.02}, {"part": "N2", "count": 1, "distances_Å": {"Cu–N": 1.894}, "Hirshfeld_charge_e": -0.62, "Hirshfeld_spin": 0.86}], "angles_degrees": {"Cl–Cu–N": [174]}, "zero_point_energy_eV": 0.191, "harmonic_wavenumbers_cm⁻¹": "74 101 214 307 431 1954", "atoms_Å": "Cu 0.000 0.000 0.000; Cl -1.774 0.798 0.917; N 1.570 -0.838 -0.647; N 2.270 -0.761 -1.581"}}], "notes_on_the_results": {"doubts": ["ωB97M-V is 0.35 eV from CCSD(T) for e⁻ + CuCl(N2) → CuCl⁺ + N2 + 2 e⁻, so the main value is unsure."]}, "run_times": ["ωB97X-D3(BJ) relaxations of a neutral species, with its vibrations, and its single points in four functionals and with spin–orbit coupling, and its ions at that structure, its Hartree–Fock orbitals and its dipole in small fields, in PySCF, 5 runs (1 to 4 atoms): 20 to 299 s each on 4 vCPUs (AMD EPYC).", "CCSD(T) in a quadruple-zeta basis, in PySCF, 6 runs (4 atoms): 83 to 558 s each on 16 vCPUs (AMD EPYC, Intel Xeon).", "search over the ions' shapes, conformers and spins, with the learned potential OrbMol-v2, 2 runs (3 to 4 atoms): 23 to 24 s each on 4 vCPUs (AMD EPYC, Intel Xeon).", "ωB97X-D3(BJ) relaxations of a cation, with its vibrations, and its single points in four functionals and with spin–orbit coupling, in PySCF, 5 runs (1 to 4 atoms): 14 to 345 s each on 4 vCPUs (AMD EPYC).", "ωB97X-D3(BJ) relaxations of an anion, with its vibrations, and its single points in four functionals and with spin–orbit coupling, in PySCF, 4 runs (1 to 4 atoms): 13 to 376 s each on 4 vCPUs (AMD EPYC, Intel Xeon).", "search over shapes, conformers and spins, with the learned potential OrbMol-v2 (3 atoms): 13 s on 4 vCPUs (AMD EPYC).", "CCSD(T) in a quadruple-zeta basis, in PySCF, 9 runs (2 to 3 atoms): 30 to 162 s each on 8 vCPUs (AMD EPYC, Intel Xeon).", "CCSD(T) in a quadruple-zeta basis, in PySCF, 5 runs (1 to 2 atoms): 6 to 13 s each on 4 vCPUs (AMD EPYC).", "ωB97X-D3(BJ) relaxations of an anion, in PySCF (2 atoms): 14 s on 4 vCPUs (AMD EPYC)."]}